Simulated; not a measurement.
{"series": "H adatoms on faces of Au", "what_changes": "the face", "about": "These values are gathered from the members' own records, and the series may have further members that aren't given here. A pair of members is compared in the methods that have both. The methods disagree on it if two put it in opposite orders, each by more than any stated margin, and it's otherwise too close to tell if one is within that margin. Signs are counted likewise. A percentage is null where the mean size is within the margin. Agreement between methods doesn't show that they're right.", "quantities": [{"quantity": "barrier for hopping, in the easiest direction, in eV", "methods_and_checks": ["Plane-wave PAW in the DFT code. Sites and paths were searched on a learned potential that was corrected to each member's first method, and were converged in every semilocal one, while any hybrid's values are single points. A barrier for hopping is the highest saddle on the lowest route that was found from the adatom's lowest site to a copy of it, less that site's energy. On flat faces, mostly of metals, r²SCAN+rVV10's barriers have a median error of 26% against 87 measurements, which misses our mark of 20%."], "members": [{"member": "Au(100)", "r²SCAN+rVV10": 0.251, "PBEsol": 0.206, "RPBE": 0.242}, {"member": "Au(111)", "r²SCAN+rVV10": 0.041, "PBEsol": 0.052, "RPBE": 0.036}], "agreement": {"margin": 0.02, "all methods": {"on_each_member's_sign": {"agree": 2, "disagree": 0}, "on_each_pair's_order": {"agree": 1, "disagree": 0}}, "PBEsol against r²SCAN+rVV10": {"on_each_member's_sign": {"agree": 2, "disagree": 0}, "on_each_pair's_order": {"agree": 1, "disagree": 0}, "mean_difference": -0.017, "mean_absolute_difference_as_percent_of_the_mean_size": 19.2, "mean_absolute_difference_in_changes_between_members_as_percent_of_their_mean_size": 26.7}, "RPBE against r²SCAN+rVV10": {"on_each_member's_sign": {"agree": 2, "disagree": 0}, "on_each_pair's_order": {"agree": 1, "disagree": 0}, "mean_difference": -0.007, "mean_absolute_difference_as_percent_of_the_mean_size": 4.8, "mean_absolute_difference_in_changes_between_members_as_percent_of_their_mean_size": 1.9}}}, {"quantity": "adsorption energy, in eV", "methods_and_checks": ["Plane-wave PAW in the DFT code. Sites and paths were searched on a learned potential that was corrected to each member's first method, and were converged in every semilocal one, while any hybrid's values are single points. An adsorption energy is from the clean slab and the free atom, and is negative where the atom binds. Against 26 measured adsorption energies of metal atoms, nearly all on metals, r²SCAN+rVV10's median error is 26% (0.53 eV; always guessing the measured median gives 15%), and it binds too strongly in 21. That misses our mark of 10%."], "members": [{"member": "Au(100)", "r²SCAN+rVV10": -2.316, "PBEsol": -2.435, "RPBE": -2.069}, {"member": "Au(111)", "r²SCAN+rVV10": -2.152, "PBEsol": -2.315, "RPBE": -1.922}], "agreement": {"margin": 0.02, "all methods": {"on_each_member's_sign": {"agree": 2, "disagree": 0}, "on_each_pair's_order": {"agree": 1, "disagree": 0}}, "PBEsol against r²SCAN+rVV10": {"on_each_member's_sign": {"agree": 2, "disagree": 0}, "on_each_pair's_order": {"agree": 1, "disagree": 0}, "mean_difference": -0.141, "mean_absolute_difference_as_percent_of_the_mean_size": 6.3, "mean_absolute_difference_in_changes_between_members_as_percent_of_their_mean_size": 26.8}, "RPBE against r²SCAN+rVV10": {"on_each_member's_sign": {"agree": 2, "disagree": 0}, "on_each_pair's_order": {"agree": 1, "disagree": 0}, "mean_difference": 0.239, "mean_absolute_difference_as_percent_of_the_mean_size": 10.7, "mean_absolute_difference_in_changes_between_members_as_percent_of_their_mean_size": 10.4}}}]}